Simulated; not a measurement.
{"formula": "NbCr2Si6", "space_group": "C222", "property": "electric field gradients and quadrupole couplings", "method": {"name": "r²SCAN", "program": "dft", "known_error": "In our tests on 74 crystals, none a known magnet or with a U, 83 quadrupole couplings lay typically 10% from the measured ones, but small ones can be far off, and in four salts with nearly degenerate d orbitals Fe's Mössbauer splittings were mostly 1.6 to 3 times too large."}, "notes": ["The gradients are for atoms at rest. Vzz is the tensor's principal value of largest size. A coupling is the size of eQVzz/h, for the isotope's tabulated quadrupole moment Q (Stone, IAEA, INDC(NDS)-0833, 2021). A site's number counts its element's sites in the structure's order.", "The gradients are those of the magnetic state, whose order, uneven filling of the orbitals or slight distortion can give a site a gradient or an asymmetry that the structure's symmetry forbids. Where it makes a site's atoms differ, the largest is given. An NQR line leaves out the hyperfine field of that order, which would split it.", "The remaining notes are on the crystal's structure and ground state.", "r²SCAN puts the magnetic metals Cr, Fe and Co too low in energy beside many of their compounds, so one that has been made can seem unstable, most of all where that element is among its competing phases.", "r²SCAN can give a metal moments that are too large, or that the real one lacks, and can choose the wrong order."], "caution": "Some of these results are doubtful; see the notes after them.", "values": {"sites": {"Nb": {"Vzz_1e21_V_per_m2": -4.14, "asymmetry": 0.69, "Vzz_axis": "along a", "isotope": "93Nb", "quadrupole_coupling_size_MHz": 32.1, "highest_NQR_line_MHz": 5.14}, "Cr": {"Vzz_1e21_V_per_m2": -2.11, "asymmetry": 0.7, "isotope": "53Cr", "quadrupole_coupling_size_MHz": 7.66, "highest_NQR_line_MHz": 4.13}, "Si1": {"Vzz_1e21_V_per_m2": 1.95, "asymmetry": 0.06}, "Si2": {"Vzz_1e21_V_per_m2": -2.69, "asymmetry": 0.16}}}, "structure": {"cell": {"a": 4.58, "b": 7.823, "c": 6.392}, "sites": [["Nb", "2a", 0, 0, 0], ["Cr", "4k", 0.25, 0.25, 0.6612], ["Si", "4g", 0, 0.335, 0], ["Si", "8l", 0.24, 0.4163, 0.34]], "relaxed_in": "r²SCAN", "starting_structure": "a guess, made by putting other elements into a known structure and scaling its cell"}, "ground_state": {"method": "r²SCAN", "program": "dft", "energy_above_hull_meV_per_atom": 87, "magnetic_order": "antiferromagnetic", "kind_of_order_is_decided_in_this_method": false}, "notes_on_the_results": {"notes": ["By Löwdin's projections, Nb's d orbitals hold 4.87 electrons, and dxy + dx²−y² − (dxz + dyz)/2 − dz² is −0.05, with z along the axis of Vzz. These counts move charge from anions to cations, so they compare only between sites with like neighbours, and to about 0.03 electron. A positive imbalance makes Vzz more positive, but uneven p orbitals, which aren't counted, often outweigh it.", "At Cr, Si1 and Si2, a coarser mesh of k-points may change the gradient by up to a quarter, or by 0.04 × 10²¹ V/m² where it is small.", "The remaining notes are on the crystal's structure and ground state.", "The magnetic order is undecided, since the lowest states are too close to rank with confidence."]}, "run_times": {"this_property": ["r²SCAN single point with electric field gradients, 2 runs (18 atoms, spin-polarised): 37 s (384 k-points) and 50 s (960 k-points) on 16 vCPUs (AMD EPYC).", "r²SCAN single point (18 atoms, 384 k-points, spin-polarised): 35 s on 16 vCPUs (AMD EPYC).", "Together these used 33 vCPU-minutes."]}}